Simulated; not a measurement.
{"formula": "BiTeI", "space_group": "P3m1", "property": "Seebeck coefficient against doping and temperature", "of": {"carriers": "electrons"}, "method": {"name": "Boltzmann equation at a constant relaxation time, on HSE06's bands with spin–orbit coupling, as our own script fitted them to its levels and r²SCAN's", "program": "The DFT code and BoltzTraP2 26.3.1", "known_error": "In our tests on 16 doped crystals with gaps under 1 eV in r²SCAN, it missed 66 measured coefficients by 20 μV/K in the median, and nine in ten by under 70."}, "notes": ["BoltzTraP2 interpolated the bands from 348 k-points that symmetry leaves distinct, and misses further points near the edges by about 5 meV.", "The undoped values hang on the gap, and the coefficient above all on the assumption that electrons and holes have the same relaxation time. At 300 K they hold only for a perfect crystal, since a real one's defects can outnumber so few carriers.", "Each mass is that of one parabolic band with as many electrons and the same conductivity or Seebeck coefficient. Those are of the electrons alone, and count the undoped crystal's own among them.", "The values without an axis are for grains of all orientations side by side.", "While one sign of carrier conducts, the coefficient depends on how the relaxation time changes with energy, and not on its length. The second set of values has scattering in proportion to the density of states, which in doped crystals missed measurements by more, nearly always falling short, and sometimes had the wrong sign.", "Doping only moves the Fermi level in the static crystal's bands, which is crude at 10²¹ per cm³. Phonon drag and polarons are left out, and whether the crystal can be so doped or so heated isn't calculated.", "The remaining notes are on the crystal's structure and ground state.", "The ground state's two gaps alone don't show whether spin–orbit coupling has inverted the bands.", "Without spin–orbit coupling, the gap in r²SCAN+rVV10 of a compound of Pb, Bi or Po can be far wider than the real one, as it is in PbTe and Bi₂Te₃.", "With spin–orbit coupling a gap in r²SCAN+rVV10 is usually too narrow, unless the bands are inverted, so it needn't be nearer the real one than the gap without."], "caution": "Some of these results are doubtful; see the notes after them.", "structure": {"cell": {"a": 4.357, "c": 7.012}, "sites": [["Bi", "1a", 0, 0, 0], ["Te", "1b", "1/3", "2/3", 0.2426], ["I", "1c", "2/3", "1/3", 0.7005]], "relaxed_in": "r²SCAN+rVV10", "starting_structure": "a calculated one from the Materials Project"}, "values": {"net_doping_per_cm3": [1e+18, 1e+19, 1e+20, 1e+21], "seebeck_coefficient_microvolt_per_K": {"300 K": [-345, -152, -50, null], "600 K": [-353, -235, -97, null], "900 K": [-128, -258, -137, null]}, "seebeck_coefficient_with_scattering_by_density_of_states_microvolt_per_K": {"300 K": [-326, -130, -2, null], "600 K": [-348, -188, -30, null], "900 K": [-223, -214, -62, null]}, "seebeck_coefficient_by_axis_microvolt_per_K": {"a": {"300 K": [-346, -153, -52, null], "600 K": [-363, -238, -100, null], "900 K": [-157, -266, -139, null]}, "c": {"300 K": [-337, -142, -7, null], "600 K": [-234, -199, -29, null], "900 K": [155, -138, -77, null]}}, "conductivity_over_relaxation_time_1e18_per_ohm_m_s": {"300 K": [0.12, 1.2, 8.9, null], "600 K": [0.13, 1.0, 8.5, null], "900 K": [0.45, 1.0, 8.0, null]}, "conductivity_over_relaxation_time_by_axis_1e18_per_ohm_m_s": {"a": {"300 K": [0.17, 1.6, 13, null], "600 K": [0.17, 1.5, 12, null], "900 K": [0.61, 1.5, 12, null]}, "c": {"300 K": [0.028, 0.26, 1.1, null], "600 K": [0.028, 0.2, 0.97, null], "900 K": [0.12, 0.18, 0.84, null]}}, "undoped_seebeck_coefficient_microvolt_per_K": {"300 K": -136, "600 K": -91, "900 K": -75}, "undoped_seebeck_coefficient_with_scattering_by_density_of_states_microvolt_per_K": {"300 K": -370, "600 K": -255, "900 K": -204}, "undoped_seebeck_coefficient_by_axis_microvolt_per_K": {"a": {"300 K": -181, "600 K": -125, "900 K": -107}, "c": {"300 K": 210, "600 K": 187, "900 K": 210}}, "undoped_conductivity_over_relaxation_time_1e18_per_ohm_m_s": {"300 K": 0.00042, "600 K": 0.061, "900 K": 0.43}, "undoped_conductivity_over_relaxation_time_by_axis_1e18_per_ohm_m_s": {"a": {"300 K": 0.00055, "600 K": 0.082, "900 K": 0.57}, "c": {"300 K": 0.00014, "600 K": 0.02, "900 K": 0.13}}, "undoped_carriers_of_each_sign_per_cm3": {"300 K": 2000000000000000.0, "600 K": 3.5e+17, "900 K": 2.9e+18}, "fermi_level_above_the_conduction_band_bottom_eV": {"300 K": [-0.05, 0.02, 0.21, null], "600 K": [-0.14, -0.02, 0.19, null], "900 K": [-0.17, -0.07, 0.16, null]}, "conductivity_mass_in_electron_masses": {"300 K": [0.23, 0.24, 0.32, null], "600 K": [0.26, 0.27, 0.33, null], "900 K": [0.3, 0.3, 0.35, null]}, "seebeck_mass_in_electron_masses": {"300 K": [0.31, 0.29, 0.36, null], "600 K": [0.3, 0.3, 0.37, null], "900 K": [0.33, 0.33, 0.39, null]}, "highest_power_factor_over_relaxation_time_1e10_W_per_m_K2_s": {"300 K": 2.7, "600 K": 8.1, "900 K": 15}, "doping_at_that_power_factor_per_cm3": {"300 K": 8e+18, "600 K": 1e+20, "900 K": 1e+20}, "seebeck_coefficient_at_that_power_factor_microvolt_per_K": {"300 K": -167, "600 K": -87, "900 K": -117}, "with_a_coefficient_of_at_least_100_microvolt_per_K": {"highest_power_factor_over_relaxation_time_1e10_W_per_m_K2_s": {"600 K": 7.9}, "doping_at_that_power_factor_per_cm3": {"600 K": 9e+19}, "seebeck_coefficient_at_that_power_factor_microvolt_per_K": {"600 K": -102}}, "gap_of_these_bands_eV": 0.44}, "ground_state": {"method": "r²SCAN+rVV10", "program": "dft", "energy_above_hull_meV_per_atom": 0, "magnetic_order": "none"}, "notes_on_the_results": {"notes": ["The bands are r²SCAN's, corrected by a fit to HSE06's own levels at 57 k-points. Near the edges the fit misses a point that is left out of it by about 2 meV, on average.", "The bands have a gap of 0.44 eV, against a gap of 0.36 eV in r²SCAN with spin–orbit coupling.", "Within 0.3 eV of their bottom, the conduction bands have minima at a point near k = (0.03, 0, 0.5) (one valley, in one spin–orbit branch). Here k is in the reciprocal axes of the conventional cell. Valleys with a barrier of under 15 meV between them count as one. Where the coupling parts the spins, a valley that is named for a point may lie beside it.", "The undoped crystal's own electrons and holes change the coefficient by 10 μV/K or more up to 10¹⁸ per cm³ at 600 K and up to 10¹⁹ at 900 K, and the second set's often at heavier doping and lower temperature too. Those values hang on the gap, and on giving electrons and holes the same relaxation time.", "A null Seebeck coefficient at one doping is where the Fermi level would lie over 0.5 eV beyond the gap, which wasn't calculated.", "The highest power factor is sought among the dopings of 10¹⁷ to 10²¹ per cm³ that give the coefficient the carriers' own sign, and leave the Fermi level within 0.5 eV of the gap. At 600 K its coefficient is under 100 μV/K in size, so the carriers' own conduction of heat would leave a poor thermoelectric."]}, "run_times": {"this_property": ["r²SCAN single point, 2 runs (3 atoms): 4 s (108 k-points) and 10 s (450 k-points) on 4 vCPUs (Intel Xeon 6975P-C).", "r²SCAN single point with band energies, 6 runs (3 atoms, 108 k-points): from 4 s (bands at 3 k-points) to 10 s (bands at 19 k-points) on 4 vCPUs, summing to 40 s.", "r²SCAN+SOC single point with band energies, 5 runs (3 atoms, 108 k-points): from 11 s (bands at 5 k-points) to 36 s (bands at 69 k-points) on 4 vCPUs (Intel Xeon), summing to 1.8 min.", "r²SCAN+SOC single point with band energies, 2 runs (3 atoms, 108 k-points): 20 s (bands at 147 k-points) and 36 s (bands at 112 k-points) on 16 vCPUs (Intel Xeon).", "Gaussian-process model of a hybrid's correction to the bands, 3 runs: 1 to 2 s each on 4 vCPUs (AMD EPYC), summing to 5 s.", "HSE06+SOC single point with band energies, 2 runs (3 atoms, 75 k-points, light settings): 2.1 min (bands at 20 k-points) and 2.9 min (bands at 25 k-points) on 16 vCPUs (Intel Xeon).", "BoltzTraP2, band interpolation and Boltzmann transport (3 atoms, 8 bands, 348 irreducible k-points): 16 s on 4 vCPUs (AMD EPYC).", "BoltzTraP2, band interpolation and search for valleys (3 atoms, 8 bands, 348 irreducible k-points): 14 s on 4 vCPUs (AMD EPYC).", "Together these used 1.8 vCPU-hours."]}}